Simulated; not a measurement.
{"formula": "Tb3CuSnS7", "space_group": "P6_3", "property": "point defect", "of": {"defect": "Al on Sn's site"}, "method": {"name": "r²SCAN supercell at one k-point, searched from several starting structures in PBEsol, corrected for its size, and set against HSE06's band edges", "program": "VASP 6.6.1, with our DFT code for the band edges and the permittivity, and pydefect 0.10.1 for the correction", "known_error": "Twenty-four acceptors' levels were 0.26 eV from measured ones on average, and mostly too deep, and localised holes were up to 0.8 eV too deep; formation energies were 0.5 eV off for Schottky and Frenkel pairs, nearly all in halides, and a like calculation of neutral oxygen vacancies was 0.8 eV off."}, "notes": ["Charges from +1 to −1 were calculated, in a supercell of 48 atoms whose images lie 9.8 Å apart. There, at one mean-value k-point, away from Γ, VASP relaxed ten defect structures with PBEsol, and then, with r²SCAN, the best at each charge that the defect held. A relaxation stops, often at its first step in the second functional, once it is predicted to gain under 4 meV more in the first or 8 meV in the second, and that gain is counted. One that runs out of steps may have up to 50 meV left. The size correction (after Kumagai and Oba) uses a static permittivity of 14.5 to 15.6 by axis.", "The remaining notes are on the crystal's structure and ground state.", "Tb is calculated as trivalent, with its 4f electrons held in the core, so their moment and levels are left out. Its PAW file is pslibrary's, regenerated with an added f projector that was set by agreement with VASP.", "r²SCAN puts Cu's and Ag's filled d levels too high, so such a compound's gap is typically 0.6 to 1.1 eV too narrow, and can close.", "The ground state's values with spin–orbit coupling are our DFT code's without it, plus the changes that VASP finds in r²SCAN, since our DFT code can't add it with our PAW files that hold 4f electrons in the core."], "caution": "Some of these results are doubtful; see the notes after them.", "structure": {"cell": {"a": 9.756, "c": 6.251}, "sites": [["Tb", "6c", 0.1522, 0.3601, 0], ["Cu", "2a", 0, 0, 0.1122], ["Sn", "2b", "1/3", "2/3", 0.4342], ["S", "2b", "1/3", "2/3", 0.815], ["S", "6c", 0.0829, 0.5615, 0.2555], ["S", "6c", 0.1152, 0.2604, 0.5802]], "relaxed_in": "r²SCAN", "starting_structure": "a calculated one from the Materials Project"}, "values": {"host_band_gap_eV": 2.56, "stable_charges": [0, -1], "further_charges_may_be_stable": true, "transition_levels": [{"charges": "0/-1", "above_valence_band_eV": 0.43, "below_conduction_band_eV": 2.13, "kind": "hole localised at the defect"}], "formation_energy_with_fermi_level_at_valence_band_top_eV": {"+1": 1.89, "0": 0.93, "-1": 1.36}, "formation_energy_with_fermi_level_in_mid_gap_eV": 0.08, "growth_for_these_energies": {"favours_the_defect": "most", "chemical_potentials_from_elements_at_0_K_eV": {"Al": -2.59, "Sn": -0.48}, "in_equilibrium_with": ["solid Sn₂S₃ from the Materials Project", "solid Tb₂S₃ from the Materials Project", "solid Tb₃AlS₆ from OQMD"]}, "unpaired_electrons": {"0": 1, "-1": 0}}, "ground_state": {"method": "r²SCAN", "program": "our DFT code", "energy_above_hull_meV_per_atom": 1, "magnetic_order_without_4f_moments": "none"}, "notes_on_the_results": {"notes": ["Aligned by the mean electrostatic potential, HSE06's valence-band top lies 0.52 eV below r²SCAN's, and its conduction-band bottom 0.17 eV above r²SCAN's, whose gap is 1.88 eV with the supercell's settings. These values leave out spin–orbit coupling, which hardly changes the ground state's gap. The 4f electrons of Tb are held in the core, so any band edge, level or trapping that they would bring is left out. Unless it is said below, a deep level stays put while those edges move, so its depth changes by that edge's shift.", "At the level (0/−1) the hole is localised on a single Cu (one with 3 S neighbours). Its energy is taken from the orbital that it empties, in the distorted cell with that orbital filled, since r²SCAN would spread it out, and moves with the valence-band top from r²SCAN to HSE06. In our tests holes that spread this far over their neighbours came out 0.2 to 0.3 eV too deep in a cell of the usual size. It isn't known whether the defect can turn positive, since no starting structure put a second hole into the first one's distortion.", "At a charge of −1, it has 4 S at 2.25 Å, where Sn had 4 S at 2.40 Å. At a charge of 0 the defect has the localised hole. 46% of its orbital is on one Cu, with 28% in all on three S nearby. The Cu's 3 bonds to S, of 2.20 Å, shorten by between 0.00 and 0.03 Å.", "These energies put the crystal 1 meV per atom above its competing phases of other formulas, which is within the functional's error, so it is taken as level with them, which narrows the chemical potentials' range or fixes them.", "The following capture's numbers are only for information, and aren't settled, since the carrier is loosely trapped, and in GaN such a one's emission came out 0.8 eV too low. At a charge of 0 the defect can capture an electron from the conduction-band bottom, which frees 2.13 eV. The atoms then move, by 3.0 amu^½ Å in mass-weighted distance, and give 0.35 eV to phonons, so the emission peaks at 1.78 eV. Of that relaxation, 0.14 eV is the correction for the cell's size, mostly for the ions' polarisation beyond it. The motion and its forces are only those within the cell. By the forces that set off that motion, the phonons' mean energy is 24 meV, and so the Huang–Rhys factor is 15. That makes the band 0.21 eV wide at half its height in the cold, and 0.33 eV at 300 K. The two states' parabolas cross 2.3 eV up, which is the classical barrier to capture without light. Any error in HSE06's gap passes into these energies.", "With the Fermi level less than 1.20 eV below the conduction-band bottom its energy is below zero, so it would form until it had pushed the Fermi level back.", "Only the nearest neighbours are listed, so longer bonds may be left out. HSE06 often makes so wide a gap too narrow, by a few tenths of an eV or, in the widest, by over 2 eV, so levels may lie further from one edge or both than is given, and one just inside the true gap may be missed. The edges' error also passes into the formation energies of charged states, and of those with a shallow or localised carrier."]}, "run_times": {"this_property": ["Our DFT code, r²SCAN single point (24 atoms, 36 k-points): 23 s on 4 vCPUs (AMD EPYC).", "Our DFT code, HSE06 single point with band energies (24 atoms, 36 k-points, bands at 1 k-point): 4.8 min on 16 vCPUs (AMD EPYC).", "Our DFT code, r²SCAN single point with band energies (24 atoms, 45 k-points, bands at 4 k-points): 35 s on 4 vCPUs (AMD EPYC).", "Our DFT code, r²SCAN DFPT Γ-point phonons, permittivity and Born charges with their ground state (24 atoms, 45 k-points, 288-point k-mesh for the field's response in a reduced basis): 32 min on 16 vCPUs (AMD EPYC).", "pydefect, finite-size charge corrections, 14 runs: 2 to 3 s each on 4 vCPUs (Intel Xeon), summing to 29 s.", "Its runs, timed or not, include those on the perfect crystal, and any on an element, but not those behind its hull of competing phases."]}}